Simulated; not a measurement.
{"subject": "Segregation of Sb to the coincidence interface of Cu(111) with Ru(0001)", "series": ["Guests at the coincidence interface of Cu(111) with Ru(0001), in which the guest changes", "Sb at the interfaces of Cu (fcc), in which the other material or the faces that meet changes"], "method": "Plane-wave PAW r²SCAN, at a cutoff of 450 eV, with no spin–orbit coupling, zero-point energy or entropy. The periodic cell has 139 sites and one guest for every 0.72 nm² of the interface, 9.1 Å from its images. Its size is fixed, and its second interface, whose atoms are held, is 14.7 Å away across the Cu. The learned potential PET-MAD proposed forms at the interface from 25 starts. r²SCAN relaxed 7 of those forms, mostly the likeliest to be lowest. The perfect crystal, in a cell of 108 sites, was searched likewise. The starts had the guest both on sites and in holes, and an atom that it replaces goes to the perfect crystal. A guest beside a vacancy wasn't tried, and a large one may lie lower there. Nor was it tried on the sites of the Ru or inside that, where it may lie lower. Relaxations ran to 0.015 eV/Å, looser than the program's default, on 6 k-points with a Gaussian smearing of 0.25 eV. Each energy is a single point on 35 k-points, at a smearing of 0.15 eV, with a search for lower electronic states, extrapolated to no smearing. In those the program solves a few k-points and interpolates to the rest, which isn't its default, and the search's trials take a coarser mesh. The other cells' meshes are about as dense. The other methods are such single points on r²SCAN's lowest structures, scaled to their own volume of Cu: PBEsol (360 eV, lengths × 0.9964) and RPBE (360 eV, lengths × 1.0269). Neighbours are an element's atoms up to 1.25 times as far as its nearest. A segregation energy is a form's energy less that of the guest's lowest form in the perfect crystal, so a negative one means that the interface binds it. Whether the guest would dissolve or precipitate isn't tested.", "known_errors": "In our tests on 6 cases at interfaces, twice the area moved the lowest segregation energy by 0.04 eV on average (8% of the mean size, and at most 0.11 eV), and the change in the work of separation by 0.07 eV on average (8% of the mean size, and at most 0.18 eV). Harder searches on other potentials found a form over 0.05 eV lower, in the bulk or at the interface, in none of 20 random cases, and on the faces in 4 of 20. None of those tests had a compound wire or SiO2. ", "lab_check": "Too few measurements could be compared to pass or fail our segregation energies at interfaces. Against the only one, a loosely measured enthalpy at Al's interface with Al₂O₃, r²SCAN bound the guest too weakly, by 57% of the measured size.", "clean_interface": {"method": "r²SCAN", "surface_cells_of_wire_and_partner": [13, 12], "angle_between_their_shortest_lattice_vectors_deg": 16.1, "wire_strain_percent": 0, "partner_principal_strains_percent": [-2.7, -2.7], "wire_thickness_A": 14.7, "partner_thickness_A": 8.7, "wire_atoms_in_a_full_layer": 13, "wire_atoms_added_at_the_interface": 0, "wires_outer_layers": [{"atoms": 13, "spacing_from_the_partners_first_layer_A": 2.29}], "pairs_across_the_interface": {"Cu-Ru": {"shortest_A": 2.47, "within_3.34_A": {"pairs_per_nm2": 58.4, "mean_A": 2.85}}}, "work_of_separation_J_m2": 3.27, "work_of_parting_one_layer_within_the_wire_J_m2": 3.22, "found_by": "learned potentials' searches over translations and the number of the wire's atoms, with the lowest forms relaxed in r²SCAN. The orientation and termination were chosen, and the interface was kept sharp."}, "in_the_perfect_crystal": [{"form": "in place of Cu", "r²SCAN": {"site_without_the_guest": {"neighbours": "12 Cu at a mean 2.53 Å", "Voronoi_volume_A3": 11.4}, "guest_to_neighbours_A": {"Cu": [2.62, 2.62, 2.62, 2.62, 2.62, 2.62, 2.62, 2.62, 2.62, 2.62, 2.62, 2.62]}, "guest_Voronoi_volume_A3": 12.7, "largest_move_of_the_host_A": 0.09, "guest_Bader_charge_e": 0.09}}], "at_the_interface": [{"form": "in place of Cu, 1.1 Å from the plane", "such_places_per_nm2": 4.17, "r²SCAN": {"site_without_the_guest": {"neighbours": "9 Cu at a mean 2.54 Å and 3 Ru at a mean 2.73 Å", "Voronoi_volume_A3": 12.2}, "guest_to_neighbours_A": {"Cu": [2.51, 2.6, 2.63, 2.64, 2.65, 2.67, 2.67, 2.67, 2.69], "Ru": [2.62, 2.77, 2.86]}, "guest_Voronoi_volume_A3": 13.4, "largest_move_of_the_host_A": 0.17, "guest_Bader_charge_e": 0.17, "segregation_energy_eV": -0.48}}, {"form": "in place of Cu, 1.1 Å from the plane", "such_places_per_nm2": 4.17, "r²SCAN": {"site_without_the_guest": {"neighbours": "9 Cu at a mean 2.54 Å and 3 Ru at a mean 2.81 Å", "Voronoi_volume_A3": 12.2}, "guest_to_neighbours_A": {"Cu": [2.52, 2.54, 2.59, 2.62, 2.66, 2.67, 2.67, 2.69, 2.72], "Ru": [2.61, 2.71, 3.21, 3.26]}, "guest_Voronoi_volume_A3": 13.3, "largest_move_of_the_host_A": 0.19, "guest_Bader_charge_e": 0.17, "segregation_energy_eV": -0.42}}, {"form": "in place of Cu, 1.1 Å from the plane", "such_places_per_nm2": 1.39, "r²SCAN": {"site_without_the_guest": {"neighbours": "9 Cu at a mean 2.54 Å and 3 Ru at a mean 2.68 Å", "Voronoi_volume_A3": 12.0}, "guest_to_neighbours_A": {"Cu": [2.57, 2.58, 2.58, 2.66, 2.66, 2.66, 2.67, 2.67, 2.67], "Ru": [2.7, 2.71, 2.73]}, "guest_Voronoi_volume_A3": 13.2, "largest_move_of_the_host_A": 0.15, "guest_Bader_charge_e": 0.15, "segregation_energy_eV": -0.41}}, {"form": "in place of Cu, 1.1 Å from the plane", "such_places_per_nm2": 4.17, "r²SCAN": {"site_without_the_guest": {"neighbours": "9 Cu at a mean 2.53 Å and 3 Ru at a mean 2.80 Å", "Voronoi_volume_A3": 12.2}, "guest_to_neighbours_A": {"Cu": [2.53, 2.55, 2.58, 2.6, 2.63, 2.65, 2.7, 2.71, 2.74], "Ru": [2.56, 2.83, 3.1]}, "guest_Voronoi_volume_A3": 13.4, "largest_move_of_the_host_A": 0.16, "guest_Bader_charge_e": 0.18, "segregation_energy_eV": -0.4}}, {"form": "in place of Cu, 1.2 Å from the plane (the roomiest site)", "such_places_per_nm2": 4.17, "r²SCAN": {"site_without_the_guest": {"neighbours": "9 Cu at a mean 2.52 Å and 1 Ru at a mean 2.47 Å", "Voronoi_volume_A3": 12.2}, "guest_to_neighbours_A": {"Cu": [2.52, 2.56, 2.6, 2.6, 2.63, 2.64, 2.69, 2.7, 2.73], "Ru": [2.53, 3.08, 3.15]}, "guest_Voronoi_volume_A3": 13.6, "largest_move_of_the_host_A": 0.23, "guest_Bader_charge_e": 0.2, "segregation_energy_eV": -0.37}}, {"form": "in place of Cu, 3.2 Å from the plane", "such_places_per_nm2": 4.17, "r²SCAN": {"site_without_the_guest": {"neighbours": "12 Cu at a mean 2.53 Å", "Voronoi_volume_A3": 11.4}, "guest_to_neighbours_A": {"Cu": [2.59, 2.59, 2.59, 2.6, 2.6, 2.61, 2.62, 2.63, 2.63, 2.63, 2.65, 2.66]}, "guest_Voronoi_volume_A3": 12.7, "largest_move_of_the_host_A": 0.12, "guest_Bader_charge_e": 0.08, "segregation_energy_eV": -0.04}}, {"form": "in place of Cu, 3.3 Å from the plane (the tightest site)", "such_places_per_nm2": 1.39, "r²SCAN": {"site_without_the_guest": {"neighbours": "12 Cu at a mean 2.52 Å", "Voronoi_volume_A3": 11.3}, "guest_to_neighbours_A": {"Cu": [2.6, 2.6, 2.6, 2.6, 2.61, 2.61, 2.61, 2.61, 2.61, 2.63, 2.63, 2.64]}, "guest_Voronoi_volume_A3": 12.6, "largest_move_of_the_host_A": 0.13, "guest_Bader_charge_e": 0.1, "segregation_energy_eV": 0.08}}], "lowest_form": {"segregation_energy_eV": {"r²SCAN": -0.48, "PBEsol": -0.46, "RPBE": -0.54}, "agreement": "The methods agree on the sign. In r²SCAN, PBEsol and RPBE the interface binds the guest. They span 0.08 eV, or 15% of the largest."}, "cohesion": {"method": "The cell is parted between its two materials by 13 Å of vacuum, with a dipole correction, and relaxed. The change in the work of separation is the guest's energy on the faces less that in its lowest form at the interface (Rice and Wang's measure), so a positive one strengthens it and a negative one embrittles it. This is ideal brittle parting, with no plasticity, and it matters only as far as the guest gathers there. r²SCAN relaxed 3 of the potential's forms on the faces. The two materials stay joined at the cell's second interface.", "lab_check": "This sort missed its lab check, of the sign of a guest's effect on adhesion. With the guest in the lowest form that counted on either face, r²SCAN (in some cases r²SCAN+rVV10) had the right sign in 12 of 13 cases where it lowers a measured adhesion, and in 6 of 11 where it raises one (3 of 11 before we found values on oxides' faces unsound, and stopped counting them). With the guest kept on the wire's face those were 9 of 13 and 9 of 11. Most of the measurements are loose, and a bare face can be far more reactive than a real one.", "doubts": ["Some of these results are doubtful; see the notes after them."], "with_the_guest_on_the_face_of_the_wire": {"form": "in place of Cu, 0.7 Å beyond the outermost plane of the face of Cu", "r²SCAN": {"site_without_the_guest": {"neighbours": "9 Cu at a mean 2.52 Å"}, "guest_off_that_site_A": 0.66, "guest_to_neighbours_A": {"Cu": [2.65, 2.65, 2.65, 2.65, 2.65, 2.65, 3.04, 3.04, 3.05]}, "largest_move_of_the_host_A": 0.08, "guest_Bader_charge_e": -0.06, "change_in_work_function_eV": -0.14, "segregation_energy_eV": -1.94}, "change_in_work_of_separation_eV_per_guest": {"r²SCAN": -1.46, "PBEsol": -1.32, "RPBE": -0.99}, "at_this_coverage": {"r²SCAN": {"J_m2": -0.33, "percent_of_the_clean_work": -9.9}}, "agreement": "The methods agree on the sign. In r²SCAN, PBEsol and RPBE it lowers the work of this parting, which isn't the easiest. They span 0.47 eV, or 32% of the largest."}, "with_the_guest_on_the_face_of_the_other_material": {"form": "added, 2.1 Å beyond the outermost plane of the face of Ru", "r²SCAN": {"guest_to_neighbours_A": {"Ru": [2.63, 2.63, 2.64]}, "largest_move_of_the_host_A": 0.08, "guest_Bader_charge_e": 0.2, "change_in_work_function_eV": -0.19, "segregation_energy_eV": -2.41}, "change_in_work_of_separation_eV_per_guest": {"r²SCAN": -1.94, "PBEsol": -1.75, "RPBE": -1.64}, "at_this_coverage": {"r²SCAN": {"J_m2": -0.43, "percent_of_the_clean_work": -13.2}}, "agreement": "The methods agree on the sign. In r²SCAN, PBEsol and RPBE it lowers the work of separation of the interface. They span 0.30 eV, or 15% of the largest."}, "notes_on_the_results": {"doubts": ["The clean Cu parts more easily within itself, so this isn't where the joint would break, and its own atoms may also gain by staying on the other face."]}}, "structure": {"about": "The lowest form at the interface, relaxed in r²SCAN, in Å, from the guest outwards. The interface is normal to z.", "cell": [[8.849, 2.189, 0.0], [-6.32, 6.568, 0.0], [0.0, 0.0, 23.36]], "atoms": "Sb 0.00 0.00 0.00; Cu 1.14 -2.24 -0.07; Cu 1.36 2.21 -0.18; Ru -0.99 0.85 2.27; Cu -1.38 2.24 -0.05; Cu -0.08 -1.46 -2.20; Cu -2.64 0.14 -0.04; Cu -1.41 -2.26 -0.04; Cu 2.67 0.09 -0.04; Cu 1.25 0.78 -2.23; Cu -1.33 0.80 -2.20; Ru 1.58 0.11 2.27; Ru -0.30 -1.74 2.25; Cu 2.48 -1.42 -2.12; Ru 0.92 2.70 2.24; Cu -2.60 -1.39 -2.14; Cu -0.05 2.97 -2.17; Ru -2.86 -1.03 2.24; Ru 2.24 -2.48 2.23; Cu 3.72 -2.13 0.00; Ru -1.58 3.41 2.23; Cu 1.19 -3.60 -2.20; Ru 0.09 -0.27 4.38; Cu 3.75 0.80 -2.16; Ru -3.47 1.52 2.24; Cu -1.37 -3.60 -2.18; Cu 1.20 -0.69 -4.23; Cu -1.34 -0.66 -4.22; Cu -3.82 0.83 -2.20; Cu 2.49 2.98 -2.25; Cu -2.58 3.00 -2.13; Cu -0.06 1.52 -4.24; Ru 3.45 1.89 2.24; Cu -3.91 2.33 -0.10; Ru 4.08 -0.65 2.22; Ru -0.53 2.29 4.36; Ru 1.99 1.56 4.34; Ru -2.43 0.45 4.38; Cu -5.04 0.16 -0.18; Cu 5.06 0.08 -0.04; Cu -0.08 -2.87 -4.24; Cu 2.47 1.52 -4.26; Ru -1.79 -2.08 4.37; Ru 2.63 -1.00 4.36; Cu -2.58 1.55 -4.23; Ru 0.74 -2.82 4.35; Cu 4.99 -1.39 -2.10; Cu 3.72 -0.67 -4.20; Cu 2.47 -2.85 -4.22; Cu -2.61 -2.84 -4.21; Cu -3.86 -0.65 -4.22; Cu 1.19 3.71 -4.25; Cu -1.33 3.73 -4.20; Ru -3.05 3.01 4.35; Ru 1.37 4.12 4.33; Cu -0.08 0.07 -6.28; Ru 4.53 0.83 4.34; Cu 6.21 -2.28 -0.06; Ru -0.94 0.83 6.53; Ru -4.95 1.19 4.33; Ru 1.58 0.10 6.51; Cu 1.19 -2.13 -6.28; Cu 2.44 0.06 -6.29; Cu -1.35 -2.11 -6.27; Ru -0.32 -1.74 6.53; Ru -5.97 2.29 2.24; Cu -2.61 0.08 -6.27; Cu 1.19 2.26 -6.30; Cu -1.33 2.28 -6.28; Cu -5.11 1.53 -4.26; Cu -6.47 2.20 -0.20; Ru 5.16 -1.72 4.36; Ru 0.95 2.65 6.49; Ru 6.65 -1.34 2.24; Ru -2.85 -0.99 6.53; Ru 2.21 -2.46 6.51; Ru -1.58 3.38 6.51; Ru -3.48 1.56 6.51; Cu 3.71 -2.11 -6.28; Ru 3.47 1.93 6.48; Ru 4.10 -0.63 6.51; Cu -3.86 2.27 -6.29; Cu 4.97 0.08 -6.27; Cu -5.13 0.07 -6.30; Cu -0.09 -1.38 -8.32; Cu 1.17 0.82 -8.34; Cu -1.35 0.82 -8.32; Ru 0.13 -0.31 8.61; Cu 2.43 -1.39 -8.35; Cu -2.63 -1.38 -8.31; Cu -0.09 3.03 -8.34; Ru -0.49 2.28 8.62; Ru -2.40 0.51 8.61; Ru 2.02 1.54 8.61; Ru -1.84 -2.09 8.61; Ru 2.63 -1.02 8.63; Cu 6.24 -2.10 -6.28; Ru 0.71 -2.85 8.62; Ru -6.01 2.28 6.48; Cu 3.68 0.80 -8.34; Cu 1.19 -3.58 -8.35; Cu -1.35 -3.56 -8.34; Cu 2.44 3.00 -8.35; Cu -3.88 0.80 -8.34; Cu -2.61 3.01 -8.35; Cu -6.40 2.26 -6.30; Ru 6.63 -1.36 6.51; Ru 1.34 4.10 8.61; Ru -3.04 3.03 8.63; Ru 4.52 0.86 8.62; Cu 4.96 -1.37 -8.34; Ru -4.95 1.22 8.61; Ru 5.13 -1.71 8.63; Cu -1.36 -0.64 -10.32; Cu 1.16 -0.62 -10.38; Cu -0.12 1.60 -10.37; Cu -0.05 -2.84 -10.37; Cu 2.40 1.56 -10.41; Cu -2.64 1.54 -10.38; Cu -0.19 0.21 11.00; Cu -2.61 -2.83 -10.38; Cu 3.67 -0.65 -10.42; Cu 2.45 -2.84 -10.43; Cu -3.93 -0.68 -10.37; Cu 1.18 3.76 -10.41; Cu 2.40 0.16 10.88; Cu 1.22 -1.97 10.91; Cu 1.10 2.34 10.86; Cu -1.51 2.28 10.91; Cu -1.24 -2.08 11.00; Cu -2.69 -0.03 11.00; Cu 3.68 -2.09 10.85; Cu -5.15 1.52 -10.41; Cu -3.95 2.24 10.88; Cu 4.96 -2.81 -10.42; Cu 5.02 -0.02 10.91; Cu -5.18 0.02 10.86; Cu 6.28 -2.11 10.88; Cu -6.36 2.31 10.86"}, "run_times": ["relaxations with the learned potential PET-MAD, which propose the guest's sites, 3 runs (108 to 139 atoms): 134 to 213 s each on 16 vCPUs (AMD EPYC).", "r²SCAN relaxation, 14 runs (108 to 139 atoms): 90 to 870 s each on 8 vCPUs (AMD EPYC, Intel Xeon).", "r²SCAN single point, with a search for lower electronic states, in the DFT code, 9 runs (108 to 139 atoms): 354 to 4,860 s each on 16 vCPUs (AMD EPYC, Intel Xeon).", "r²SCAN single point, with a search for lower electronic states, in the DFT code (108 atoms): 40 s on one H200.", "PBEsol stresses of the perfect crystal, for its lattice, in the DFT code (1 atoms): 4 s on 16 vCPUs (AMD EPYC).", "PBEsol single point, with a search for lower electronic states, in the DFT code, 2 runs (108 atoms): 319 to 322 s each on 8 vCPUs (AMD EPYC).", "RPBE stresses of the perfect crystal, for its lattice, in the DFT code (1 atoms): 5 s on 16 vCPUs (AMD EPYC).", "RPBE single point, with a search for lower electronic states, in the DFT code, 2 runs (108 atoms): 349 to 466 s each on 8 vCPUs (AMD EPYC).", "PBEsol single point, with a search for lower electronic states, in the DFT code (139 atoms): 623 s on 16 vCPUs (Intel Xeon).", "PBEsol single point, with a search for lower electronic states, in the DFT code, 3 runs (139 to 140 atoms): 26 to 42 s each on one H100.", "RPBE single point, with a search for lower electronic states, in the DFT code (139 atoms): 620 s on 16 vCPUs (Intel Xeon).", "RPBE single point, with a search for lower electronic states, in the DFT code, 2 runs (139 atoms): 28 to 43 s each on one H200.", "r²SCAN relaxation, 4 runs (139 to 140 atoms): 14 to 16 s each on one H100.", "r²SCAN single point, with a search for lower electronic states, in the DFT code, 4 runs (139 to 140 atoms): 81 to 90 s each on one H100.", "PBEsol single point, with a search for lower electronic states, in the DFT code (139 atoms): 40 s on one H200.", "RPBE single point, with a search for lower electronic states, in the DFT code, 2 runs (139 to 140 atoms): 41 to 42 s each on one H100."]}